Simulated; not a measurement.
{"formula": "CdSc2S4", "space_group": "Fd-3m", "property": "the gap in a hybrid made for molecules, with unscreened exchange at long range", "method": {"name": "a long-range corrected hybrid, starting from the crystal as relaxed in r²SCAN", "program": "dft", "settings": {"hybrid": "LC-wPBE"}, "run_in": "LC-ωPBE", "as_run": ["The DFT code calculated the crystal as relaxed in r²SCAN, with no atom moved, in LC-ωPBE, which has no exact exchange at short range and 100% at long range, on PBE."], "in_general": "CAM-B3LYP (Yanai et al., 2004) and LC-ωPBE (Vydrov and Scuseria, 2006) lack a crystal's screening. Spin–orbit coupling and zero-point motion are left out. Allowing for those, in our tests CAM-B3LYP's gaps were 1 to 3 eV too wide in semiconductors and main-group oxides, and LC-ωPBE's 4 to 5, reaching 5 and 7 with partly filled d shells. CAM-B3LYP was within about 1 eV in alkali halides and alkaline-earth fluorides. The DFT code gives the levels and the moments. Our own scripts find the band edges, taking levels between the k-mesh's points from a like hybrid of shorter range."}, "notes": ["The DFT code calculated the crystal as relaxed in r²SCAN, with no atom moved, in LC-ωPBE, which has no exact exchange at short range and 100% at long range, on PBE."], "values": {"band_gap_by_LC-ωPBE_in_eV": 6.77}, "structure": {"origin_choice": 2, "cell": {"a": 10.774}, "sites": [["Cd", "8a", 0.125, 0.125, 0.125], ["Sc", "16d", 0.5, 0.5, 0.5], ["S", "32e", 0.2603, 0.2603, 0.2603]], "relaxed_in": "r²SCAN", "starting_structure": "a calculated one from the Materials Project"}, "notes_on_the_results": {"notes": ["Band gap (LC-ωPBE): 6.77 eV, direct, at Γ. r²SCAN's own gap is 1.36 eV, and direct."]}, "run_times": {"this_calculation": ["LC-ωPBE single point (14 atoms, 4×4×4 k-mesh): 47 s on 16 vCPUs (Intel Xeon)."]}}